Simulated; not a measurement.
{"formula": "Rb4AgCl6", "space_group": "P4/mnc", "property": "Bader charges", "method": {"name": "r²SCAN+rVV10, with Bader's analysis of the density", "program": "our DFT code", "known_error": "In our tests on over 100 crystals, our DFT code's and VASP's mean charges of an element differed by 0.01 e in the median, and by about 0.3 e at most, in perchlorates, where our DFT code's match a calculation with all the electrons."}, "notes": ["Sites are numbered by element in the order of the structure's list, and are given only where an element's atoms differ by 0.05 e or more.", "A Bader charge is not an oxidation state: in a salt it's usually smaller, and in an alloy it also counts how the atoms share the space.", "Our own script averages the atoms' charges, and gives any maximum of the density on a bond between two like atoms of a non-metal or metalloid to those atoms.", "The remaining notes are on the crystal's structure and ground state.", "Without a U, the gap in r²SCAN+rVV10 of a compound with moments on an open d shell can be several times too narrow.", "r²SCAN+rVV10 can choose the wrong magnetic order, or give one to a crystal that really has none."], "structure": {"cell": {"a": 8.625, "c": 8.786}, "sites": [["Rb", "8g", 0.1536, 0.6536, 0.25], ["Ag", "2a", 0, 0, 0], ["Cl", "4e", 0, 0, 0.2745], ["Cl", "8h", 0.1176, 0.3064, 0]], "relaxed_in": "r²SCAN+rVV10", "starting_structure": "a calculated one from the Alexandria database"}, "values": {"mean_charges_e": {"Rb": 0.85, "Ag": 0.81, "Cl": -0.7}, "charges_of_unlike_sites_e": {"Cl1": -0.6, "Cl2": -0.75}, "mean_basin_volumes_Å3": {"Rb": 26.7, "Ag": 17.3, "Cl": 33.4}}, "ground_state": {"method": "r²SCAN+rVV10", "program": "our DFT code", "energy_above_hull_meV_per_atom": 35, "magnetic_order": "antiferromagnetic"}, "run_times": {"this_property": ["Our DFT code, r²SCAN+rVV10 single point with Bader charges (22 atoms, 54 k-points, spin-polarised): 47 s on 16 vCPUs (Intel Xeon)."]}}